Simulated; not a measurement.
{"formula": "BaNi2Ir", "space_group": "R3m", "property": "plasma frequency and Fermi velocity", "method": {"name": "r²SCAN", "program": "The DFT code and BoltzTraP2 26.3.1", "known_error": "In our tests on 28 metals, its plasma frequencies missed the measured ones by 13% in the median and were mostly too high, most of all in the magnets Fe and FeSn, at 1.7 and 2.6 times the measured."}, "notes": ["BoltzTraP2 interpolated the bands from 264 irreducible k-points. The sums over the Fermi surface are at 300 K, without spin–orbit coupling. The plasma frequency is Drude's, unscreened. All electrons are taken to have one mean free path λ, which isn't calculated. Correlations that make electrons heavier are left out.", "These are the figures of the magnetic order that is given, and can change much with that order."], "caution": "The crystal's structure or ground state is in some doubt; see the notes after the results.", "structure": {"cell": {"a": 4.203, "c": 16.512}, "sites": [["Ba", "3a", 0, 0, 0], ["Ni", "3a", 0, 0, 0.1759], ["Ni", "3a", 0, 0, 0.4957], ["Ir", "3a", 0, 0, 0.8192]], "relaxed_in": "r²SCAN", "starting_structure": "a calculated one from the Alexandria database"}, "values": {"plasma_frequency_eV": 2.43, "rms_fermi_velocity_1e5_m_per_s": 2.12, "resistivity_times_mean_free_path_1e-16_ohm_m2": 33.2, "lowest_plasma_frequency_eV": 1.09, "highest_plasma_frequency_eV": 2.88, "resistivity_times_mean_free_path_along_best_axis_1e-16_ohm_m2": 23.3, "resistivity_times_mean_free_path_along_worst_axis_1e-16_ohm_m2": 227, "spin_polarisation_of_current_percent": 82}, "ground_state": {"method": "r²SCAN", "program": "dft", "energy_above_hull_meV_per_atom": 43, "magnetic_order": "ferromagnetic", "kind_of_order_is_decided_in_this_method": false}, "notes_on_the_results": {"notes": ["The plasma frequency is 2.88 eV in the ab plane and 1.09 along c, with a root mean square of 2.43.", "The resistivity times λ is 23.3 × 10⁻¹⁶ Ω m² in the ab plane and 227 along c, with a harmonic mean of 33.2.", "The mean plasma frequency is 2.32 eV for the majority spin and 0.74 eV for the minority spin, which add in squares. In these sums the two spins have 0.16 and 0.90 states per eV and atom, with root-mean-square velocities of 5.22 and 0.70 × 10⁵ m/s. With one relaxation time, the current's spin polarisation is 82%, in favour of the majority spin.", "The remaining notes are on the crystal's structure and ground state.", "Another structure of this formula, one from Alexandria in space group R-3m, lies 17 meV per atom below the crystal.", "The magnetic order is undecided, since the lowest states are too close to rank with confidence. DFT often gives a metal weak moments that the real one lacks, so this one's may not be real.", "Spin–orbit coupling takes the ground state's density of states at the Fermi level from 0.82 to 0.60 per eV per atom. So large a change may come from a sharp peak, and is then unreliable."]}, "run_times": {"this_property": ["r²SCAN single point with band energies, 3 runs (4 atoms, 2,704 k-points, spin-polarised): from 21 s (bands at 133 k-points) to 30 s (bands at 320 k-points) on 16 vCPUs (AMD EPYC), summing to 76 s.", "BoltzTraP2, band interpolation and Boltzmann transport, 2 runs (4 atoms, 8 bands): 7 s (133 irreducible k-points) and 7 s (264 irreducible k-points) on 4 vCPUs (Intel Xeon).", "Together these used 21 vCPU-minutes."]}}